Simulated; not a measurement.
{"formula": "Li(O2)4", "space_group": "R-3m", "property": "magnetocrystalline anisotropy and orbital moments", "method": {"name": "r²SCAN with spin–orbit coupling, by second variation with a local stand-in for r²SCAN's exchange–correlation kernel in the spins' response", "program": "dft", "known_error": "Our tests hardly cover such a crystal, and so don't give its error."}, "notes": ["These values belong to the calculated collinear order, which may well not be the real one, and another order would have others.", "Orbital moments are means over a site's atoms, within atomic spheres, in second variation, and positive where parallel to the atom's spin.", "The finest k-mesh has 1,200 points, with 68 empty bands and a smearing of 0.05 eV.", "The anisotropy is for 0 K, and includes the dipolar energy. We haven't tested the orbital moments against measurements.", "The remaining notes are on the crystal's structure and ground state.", "r²SCAN+rVV10 can give a metal moments that are too large, or that the real one lacks, and can choose the wrong order."], "caution": "Some of these results are doubtful; see the notes after them.", "structure": {"cell": {"a": 5.662, "c": 11.28}, "sites": [["Li", "3a", 0, 0, 0], ["O", "6c", 0, 0, 0.4467], ["O", "18h", 0.1653, 0.8347, 0.7784]], "relaxed_in": "r²SCAN+rVV10", "starting_structure": "a calculated one from the Materials Project"}, "values": {"anisotropy_constant_MJ_per_m3": -0.31, "anisotropy_energy_meV_per_magnetic_atom": -0.025, "easy_plane_at_right_angles_to": "c", "direction_is_clear_of_the_known_error": false, "spin_magnetisation_T": 0.33, "orbital_moments_μB": {"spins along c": {"O2": 0.002}, "spins along [4 −3 0]": {"O2": 0.001}}}, "ground_state": {"method": "r²SCAN+rVV10", "program": "dft", "energy_above_hull_meV_per_atom": 44, "magnetic_order": "ferrimagnetic", "kind_of_order_is_decided_in_this_method": false}, "notes_on_the_results": {"notes": ["In the calculated order, spins are parallel out to 2.81 Å, and opposed in all of the O1–O2 pairs at 2.83 Å and in none of the O2–O2 pairs at 2.85 Å. An element's sites are numbered as they come in the structure. The real crystal's pattern can be another.", "These values may be far off, even in sign, since it is an insulator in which O's moment isn't that of a d shell.", "Spin–orbit coupling is added to the collinear state by second variation. In r²SCAN the spin moments within atomic spheres are O2 0.49, O1 −0.53 μB. Without spin–orbit coupling, and on a rough k-mesh, the gap is about 0.4 eV, though the ground state's bands touch or overlap between its points.", "The spins come out lying in the plane at right angles to c. Along c they cost 0.0251 meV per magnetic atom more, so K = −0.309 MJ/m³, to within about 0.003 from the k-points and their smearing. K is less than semilocal functionals usually miss by in an insulator, so which direction is easier isn't settled.", "In meV per magnetic atom, the energy along [4 −3 0] less that along c is made of −0.0388 from spin–orbit coupling in second variation and +0.0136 from the dipolar fields of every atom's moment, an anion's too (without a sample's shape). Half the change in each element's spin–orbit energy is Li +0.0000, O −0.0387. That splits what two elements cause together equally between them, and would add up to the first part if second order were exact.", "The anisotropy field 2|K|/M would be 2.32 T, but no field, magnetic hardness or energy product is given as a value, since K's sign isn't settled.", "The remaining notes are on the crystal's structure and ground state.", "The crystal's relaxation began in space group P1 with 9 atoms in the primitive cell, and ended within 0.03 Å of the higher symmetry of space group R-3m.", "The crystal's strongest bonds, judged by their lengths, formed chains before its relaxation, and now form a three-dimensional network.", "Learned potentials relaxed some other structures of this formula and put them higher, and DFT didn't calculate them, so one may still be lower.", "The magnetic order is undecided, since the lowest states are too close to rank with confidence.", "The crystal's O₂ or O₃ groups have unpaired electrons, which r²SCAN+rVV10 spreads into a band. The superoxides of K, Rb and Cs are really insulators (Kováčik et al., 2012, arXiv:1206.1423), and this crystal may well be one too."]}, "run_times": {"this_property": ["r²SCAN single point with force-theorem magnetic anisotropy, 2 runs (9 atoms, 150 k-points, spin-polarised): 27 s and 1.7 min (1,200-point k-mesh for the non-self-consistent bands) on 16 vCPUs (AMD EPYC).", "pymatgen, Ewald sums of magnetic dipoles: 1 s on 4 vCPUs (AMD EPYC).", "Together these used 35 vCPU-minutes."]}}